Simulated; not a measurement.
{"formula": "LaPO4", "space_group": "P2_1/c", "property": "spin–orbit splittings at the band edges", "method": {"name": "r²SCAN with spin–orbit coupling", "program": "dft", "known_error": "In our tests on 11 semiconductors with no atom heavier than tellurium, r²SCAN's split-off energies were typically 5% under the measured ones (in Carrier and Wei, arXiv:cond-mat/0403409), while its gaps are usually too narrow, and its spin splittings have had only one test against measurement (Sakano et al., arXiv:1205.3005)."}, "notes": ["The bands, and so the gap, were made self-consistent with spin–orbit coupling, with no atom moved.", "The crystal has an inversion, which with time reversal keeps every level twofold, so no band's spins are split.", "Coordinates of k are in the reciprocal axes of the conventional cell.", "The remaining notes are on the crystal's structure and ground state.", "The gap in r²SCAN is typically 20 to 30% too narrow, by our tests."], "caution": "The crystal's structure or ground state is in some doubt; see the notes after the results.", "structure": {"cell": {"a": 6.511, "b": 7.098, "c": 8.299, "beta": 126.42}, "sites": [["La", "4e", 0.1818, 0.16, 0.2826], ["P", "4e", 0.3078, 0.6637, 0.1953], ["O", "4e", 0.1172, 0.6694, 0.6194], ["O", "4e", 0.1959, 0.5078, 0.2507], ["O", "4e", 0.3292, 0.6074, 0.0264], ["O", "4e", 0.4187, 0.215, 0.1291]], "relaxed_in": "r²SCAN", "starting_structure": "a measured one from the Crystallography Open Database"}, "values": {"r²SCAN_gap_without_the_coupling_eV": 5.37, "r²SCAN_gap_with_the_coupling_eV": 5.34, "valence_top_at": "zone-boundary point k = (0.5, 0, 0)", "conduction_bottom_at": "near k = (0.31, 0, −0.4)", "valence_spin_splitting_meV": 0, "valence_spin_splitting_coefficient_α_eV_Å": 0, "conduction_spin_splitting_meV": 0, "conduction_spin_splitting_coefficient_α_eV_Å": 0}, "measured": ["Measured: band gap 8.7 eV."], "ground_state": {"method": "r²SCAN", "program": "dft", "energy_above_hull_meV_per_atom": 0, "magnetic_order": "none"}, "notes_on_the_results": {"notes": ["Without the coupling, neither edge is a threefold level that lies clear of the other bands, so no split-off energy is given.", "The remaining notes are on the crystal's structure and ground state.", "Only estimates put some other structures of this formula higher, so one may still be lower. They rest partly on a stored DFT result in the DFT code's r²SCAN, and partly on structures that a learned potential relaxed, and DFT didn't."]}, "run_times": {"this_property": ["r²SCAN+SOC single point with band energies (24 atoms, 36 k-points, with a search for the band edges): 7.0 min on 16 vCPUs (AMD EPYC)."]}}